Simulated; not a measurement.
{"material": "amorphous SiO₂/largely crystalline HfO₂ with an oxide layer of 50% Li and 50% Ta", "family": "dipole layers between amorphous silica and largely crystalline hafnia", "design": {"dopant": "Li", "codopant": "Ta", "share": 50}, "added_cations_1e14_per_cm2": {"Li": 3.63, "Ta": 3.63}, "method": "Learned potentials made this structure. NEP89 quenched the two films, and PET-MAD relaxed them, and then, with every mass set to 25 u, melted the middle of the stack at 5000 K, held it at 3200 K for 4.5 ps, cooled it to 1400 K in 9 ps and then to 100 K, and relaxed it. r²SCAN at 500 eV (PAW, Γ point, dipole correction) then relaxed it for up to 12 steps, towards 0.12 eV/Å. Atoms tagged 0 stayed where the potentials put them, and those tagged 2 moved as one body. The undoped stacks' and crystalline oxides' values were calculated beforehand in the DFT code, with the same PAW files. A threshold shift is the vacuum step of a blank, which is the same stack with a layer of HfO₂, less this stack's.", "check_against_measurements": "This method missed its check: for six elements, differences between mean shifts were 0.32 V off, where 0.25 was allowed and predicting no change gives 0.44. That supports a large change's direction, and not its size. The other quantities are unchecked. No measured shift was compared for Li.", "limits": "There is no silicon channel, gate metal or fixed charge, and the layer was put at the interface by hand. The potentials have no explicit long-range electrostatics. PET-MAD's energies favour large dipoles more than r²SCAN's do, so it probably exaggerates differences between layers. The slab's free faces can set its gap. The melt's height is fixed by an assumed volume for each oxide, which the added thickness mostly repeats.", "note": "This is one small glass. Its step scatters from glass to glass by 0.6 to 1.2 V, depending on the layer, so only the mean of many is a prediction. A state's shares are as the DFT code divides it among the atoms, and another division would give other shares.", "zero_of_the_shifts": "The blank only adds HfO₂ to HfO₂, which should shift nothing, yet its vacuum step lies 0.26 ± 0.05 V from that of the stack with no layer, for an unknown cause. So the zero of these shifts is unsure by about that much, and those from the blank were mostly more negative than the measured ones.", "threshold_shift_of_all_cells_V": {"mean": -0.584, "standard_error": 0.069, "cells": 128, "mean_from_the_stack_with_no_layer": -0.319}, "r2SCAN": {"vacuum_step_hafnia_less_silica_eV": -2.332, "slab_gap_eV": 2.327, "highest_filled_state_shares": {"Si": 0.05, "O": 0.93, "Hf": 0.0, "Ta": 0.0, "Li": 0.02}, "lowest_empty_state_shares": {"Si": 0.0, "O": 0.37, "Hf": 0.3, "Ta": 0.32, "Li": 0.0}, "threshold_shift_V": 1.065, "largest_force_left_eV_per_angstrom": 0.069, "dopants": {"Li": {"effective_coordination_number": 3.11, "oxygen_bond_angstrom": 1.938, "share_of_its_oxygens_on_Si": 0.62, "share_of_its_oxygens_on_Hf": 0.54}, "Ta": {"effective_coordination_number": 5.13, "oxygen_bond_angstrom": 1.942, "share_of_its_oxygens_on_Si": 0.2, "share_of_its_oxygens_on_Hf": 0.75}}, "Si_O_Si_bridges": 43, "oxygens_on_one_Si": 10, "O_O_bonds": 0}, "structure_from_the_learned_potentials": {"cell_angstrom": [10.5, 10.5, 29.0], "elements": "Si O Si O O O O O O Si O O Si O O O Si O O O Si O O O Si O O O O O Si O Si Si Si Si Si Si O O O O O Si Si O O O Si O O Si O Si Si O O Si O Si O O O O Si O O O O O Si O O O O Hf O O O O Hf O O Hf O Hf Hf O O O O O Hf O Hf O Hf O Hf Hf Hf O Hf O Hf O Hf O Hf O O Hf O O Hf O Hf O O O O O O Hf Hf Hf Hf O O O O Hf O O O O O O O O O Hf O O O O O O O Ta O O Ta Li Ta Ta Li Li Li O O O O O", "tags": "11010110011110111000000011111010111100011100100100101001100110111001000112222112122212121111211211121212221122211211221112111221122222221111221211111111111111111111", "positions_angstrom": [[7.585, 4.667, 13.851], [1.316, 4.084, 13.225], [9.562, 9.841, 6.691], [9.934, 9.427, 12.226], [8.583, 8.67, 6.083], [9.179, 4.826, 13.975], [1.363, 2.86, 9.973], [3.155, 3.699, 8.246], [9.185, 4.072, 5.986], [2.406, 2.934, 12.926], [2.613, 0.506, 10.01], [0.013, 0.58, 10.347], [8.27, 7.434, 9.55], [2.905, 9.26, 7.979], [3.784, 8.708, 10.497], [5.438, 3.425, 9.932], [2.623, 9.427, 9.591], [1.441, 1.63, 7.682], [7.373, 2.01, 6.166], [2.531, 6.176, 7.696], [7.741, 3.559, 6.617], [5.068, 5.57, 7.976], [2.299, 7.861, 5.756], [6.284, 1.317, 8.437], [1.378, 1.383, 10.616], [0.432, 4.179, 15.678], [9.105, 8.812, 9.872], [3.645, 3.479, 12.026], [7.282, 9.742, 12.802], [8.574, 0.166, 7.708], [6.374, 6.656, 12.055], [7.752, 3.458, 8.273], [3.928, 8.537, 12.096], [6.738, 2.614, 9.324], [8.793, 10.275, 13.035], [8.415, 2.657, 11.848], [7.122, 0.737, 7.181], [2.515, 6.272, 6.078], [0.587, 4.054, 7.702], [2.045, 3.053, 17.274], [8.905, 1.349, 12.72], [3.555, 5.337, 10.136], [2.121, 0.061, 5.778], [1.067, 1.28, 6.113], [4.552, 4.326, 10.963], [4.037, 5.784, 5.602], [10.129, 0.573, 5.778], [1.23, 8.809, 10.189], [3.575, 5.255, 8.53], [0.416, 9.106, 7.203], [5.506, 5.342, 11.741], [7.108, 8.424, 6.782], [7.312, 3.44, 12.849], [5.492, 5.781, 6.415], [1.964, 9.177, 6.653], [7.271, 7.182, 10.868], [1.711, 1.634, 12.192], [1.657, 3.068, 8.418], [7.347, 8.009, 8.341], [0.25, 4.818, 14.214], [9.132, 6.191, 9.228], [6.373, 9.893, 6.623], [1.311, 9.516, 14.344], [2.908, 2.194, 14.288], [10.304, 9.478, 10.638], [0.985, 2.749, 5.404], [1.237, 5.369, 5.53], [7.522, 2.068, 10.606], [6.233, 7.219, 6.149], [6.572, 4.59, 6.089], [0.334, 4.105, 6.101], [7.114, 6.196, 13.443], [9.585, 0.646, 17.365], [2.537, 8.214, 21.776], [0.774, 3.28, 23.591], [4.286, 7.1, 22.062], [6.032, 5.694, 21.577], [4.316, 1.652, 19.951], [3.013, 8.689, 18.472], [7.79, 0.474, 23.528], [6.181, 0.796, 19.354], [4.282, 3.284, 23.589], [0.78, 0.472, 23.534], [4.28, 1.849, 22.064], [1.267, 4.269, 19.673], [0.786, 7.097, 22.069], [9.463, 4.59, 19.602], [7.778, 3.283, 23.587], [8.469, 2.582, 15.835], [7.43, 7.134, 19.852], [0.919, 7.099, 19.965], [0.744, 6.368, 14.309], [9.528, 4.433, 23.164], [9.028, 9.995, 14.617], [5.913, 5.682, 19.392], [2.524, 0.437, 21.579], [9.492, 0.784, 19.352], [6.235, 1.142, 14.771], [10.261, 2.553, 16.674], [2.528, 4.432, 23.164], [2.208, 10.132, 19.527], [6.03, 2.965, 21.769], [10.381, 9.896, 15.963], [4.278, 5.724, 23.53], [0.776, 1.847, 22.062], [4.292, 8.532, 23.591], [7.375, 8.337, 18.294], [9.728, 2.892, 18.571], [6.031, 4.434, 23.158], [7.786, 8.533, 23.589], [6.036, 8.217, 21.767], [4.381, 8.659, 16.976], [9.646, 6.021, 18.277], [9.529, 5.693, 21.583], [2.578, 5.885, 19.485], [3.45, 7.441, 15.584], [9.539, 9.685, 23.16], [9.54, 8.215, 21.775], [5.861, 6.904, 17.695], [3.99, 4.4, 19.119], [7.908, 9.943, 19.357], [0.791, 8.53, 23.596], [4.55, 2.686, 16.315], [5.806, 9.835, 14.064], [2.627, 2.8, 19.187], [7.781, 1.849, 22.058], [6.039, 9.682, 23.159], [7.51, 4.5, 19.411], [5.976, 8.589, 15.576], [6.033, 0.44, 21.577], [7.777, 5.726, 23.536], [7.786, 7.1, 22.063], [4.283, 0.474, 23.532], [2.527, 2.961, 21.779], [9.534, 0.44, 21.572], [2.522, 5.689, 21.581], [0.957, 8.23, 16.405], [6.547, 1.84, 17.696], [4.298, 6.851, 20.016], [4.075, 9.924, 12.957], [0.78, 5.722, 23.541], [2.537, 9.683, 23.164], [7.83, 1.793, 20.026], [9.528, 2.967, 21.771], [2.754, 0.894, 18.108], [5.686, 9.612, 18.273], [6.677, 4.397, 15.214], [9.142, 8.398, 17.314], [0.395, 9.476, 19.051], [1.941, 7.788, 14.537], [5.341, 7.84, 12.543], [9.535, 3.613, 11.353], [3.038, 1.614, 16.171], [2.391, 0.296, 13.462], [6.578, 2.514, 15.954], [0.309, 7.524, 18.136], [1.9, 4.808, 16.609], [9.602, 4.602, 9.83], [6.141, 6.557, 15.552], [0.974, 1.475, 19.94], [1.012, 1.143, 15.837], [1.756, 6.279, 17.702], [3.828, 10.37, 15.942], [2.729, 7.691, 12.792]]}, "structure_after_r2SCAN": {"cell_angstrom": [10.5, 10.5, 29.0], "elements": "Si O Si O O O O O O Si O O Si O O O Si O O O Si O O O Si O O O O O Si O Si Si Si Si Si Si O O O O O Si Si O O O Si O O Si O Si Si O O Si O Si O O O O Si O O O O O Si O O O O Hf O O O O Hf O O Hf O Hf Hf O O O O O Hf O Hf O Hf O Hf Hf Hf O Hf O Hf O Hf O Hf O O Hf O O Hf O Hf O O O O O O Hf Hf Hf Hf O O O O Hf O O O O O O O O O Hf O O O O O O O Ta O O Ta Li Ta Ta Li Li Li O O O O O", "tags": "11010110011110111000000011111010111100011100100100101001100110111001000112222112122212121111211211121212221122211211221112111221122222221111221211111111111111111111", "positions_angstrom": [[8.033, 4.734, 13.807], [1.596, 4.063, 13.203], [9.562, 9.841, 6.691], [10.205, 9.389, 12.168], [8.583, 8.67, 6.083], [9.617, 4.998, 13.912], [1.462, 2.829, 9.981], [3.155, 3.699, 8.246], [9.185, 4.072, 5.986], [2.674, 2.917, 12.867], [2.8, 0.489, 10.02], [0.212, 0.512, 10.276], [8.454, 7.394, 9.375], [2.905, 9.26, 7.979], [4.06, 8.745, 10.4], [5.518, 3.46, 9.874], [2.803, 9.414, 9.588], [1.441, 1.63, 7.682], [7.373, 2.01, 6.166], [2.531, 6.176, 7.696], [7.741, 3.559, 6.617], [5.068, 5.57, 7.976], [2.299, 7.861, 5.756], [6.284, 1.317, 8.437], [1.547, 1.349, 10.6], [0.88, 4.286, 15.689], [9.322, 8.737, 9.783], [3.869, 3.484, 11.962], [7.661, 9.804, 12.786], [8.574, 0.166, 7.708], [6.676, 6.617, 11.957], [7.752, 3.458, 8.273], [4.33, 8.588, 11.984], [6.786, 2.596, 9.324], [9.168, 10.349, 12.981], [8.629, 2.685, 11.73], [7.122, 0.737, 7.181], [2.515, 6.272, 6.078], [0.587, 4.054, 7.702], [2.697, 3.122, 17.164], [9.26, 1.4, 12.548], [3.648, 5.375, 10.135], [2.121, 0.061, 5.778], [1.067, 1.28, 6.113], [4.703, 4.391, 10.91], [4.037, 5.784, 5.602], [10.129, 0.573, 5.778], [1.457, 8.743, 10.211], [3.575, 5.255, 8.53], [0.416, 9.106, 7.203], [5.701, 5.362, 11.698], [7.108, 8.424, 6.782], [7.692, 3.451, 12.909], [5.492, 5.781, 6.415], [1.964, 9.177, 6.653], [7.621, 7.002, 10.763], [1.924, 1.623, 12.177], [1.657, 3.068, 8.418], [7.347, 8.009, 8.341], [0.674, 4.913, 14.222], [9.282, 6.203, 8.834], [6.373, 9.893, 6.623], [1.776, 9.533, 14.242], [3.317, 2.205, 14.188], [10.511, 9.407, 10.572], [0.985, 2.749, 5.404], [1.237, 5.369, 5.53], [7.567, 2.076, 10.629], [6.233, 7.219, 6.149], [6.572, 4.59, 6.089], [0.334, 4.105, 6.101], [7.43, 6.192, 13.353], [10.162, 0.694, 17.316], [3.313, 8.305, 21.703], [1.55, 3.371, 23.518], [5.062, 7.191, 21.99], [6.807, 5.784, 21.504], [5.046, 1.733, 19.871], [3.713, 8.75, 18.435], [8.566, 0.564, 23.455], [6.913, 0.888, 19.266], [5.058, 3.375, 23.516], [1.556, 0.562, 23.461], [5.056, 1.94, 21.991], [2.033, 4.368, 19.593], [1.562, 7.188, 21.996], [10.237, 4.663, 19.55], [8.554, 3.374, 23.514], [9.073, 2.597, 15.704], [8.162, 7.238, 19.778], [1.699, 7.211, 19.909], [1.292, 6.412, 14.332], [10.304, 4.524, 23.091], [9.536, 10.159, 14.555], [6.677, 5.768, 19.31], [3.3, 0.528, 21.506], [10.224, 0.861, 19.288], [6.815, 1.169, 14.723], [10.832, 2.576, 16.592], [3.304, 4.523, 23.091], [2.952, 10.241, 19.452], [6.806, 3.056, 21.696], [10.908, 9.935, 15.875], [5.054, 5.815, 23.457], [1.552, 1.938, 21.989], [5.068, 8.623, 23.518], [8.068, 8.441, 18.232], [10.461, 2.962, 18.506], [6.807, 4.525, 23.085], [8.561, 8.624, 23.516], [6.812, 8.308, 21.694], [5.047, 8.748, 16.877], [10.403, 6.124, 18.263], [10.305, 5.784, 21.51], [3.344, 5.996, 19.398], [4.056, 7.579, 15.487], [10.315, 9.776, 23.087], [10.315, 8.306, 21.703], [6.593, 6.993, 17.622], [4.736, 4.498, 19.002], [8.615, 10.029, 19.31], [1.566, 8.62, 23.523], [5.135, 2.728, 16.133], [6.182, 9.931, 14.009], [3.368, 2.901, 19.052], [8.557, 1.94, 21.985], [6.815, 9.773, 23.086], [8.288, 4.605, 19.396], [6.557, 8.651, 15.458], [6.809, 0.531, 21.504], [8.553, 5.816, 23.463], [8.562, 7.191, 21.99], [5.058, 0.564, 23.46], [3.303, 3.052, 21.706], [10.31, 0.53, 21.5], [3.298, 5.78, 21.508], [1.628, 8.35, 16.364], [7.156, 1.99, 17.629], [5.077, 6.937, 19.947], [4.465, 9.972, 12.848], [1.556, 5.813, 23.468], [3.313, 9.773, 23.092], [8.568, 1.881, 19.951], [10.304, 3.058, 21.698], [3.48, 0.969, 18.005], [6.39, 9.72, 18.163], [7.254, 4.49, 15.25], [9.832, 8.476, 17.252], [1.124, 9.584, 18.99], [2.495, 7.842, 14.484], [5.752, 7.899, 12.378], [9.615, 3.702, 11.096], [3.622, 1.669, 16.05], [2.788, 0.314, 13.33], [7.179, 2.576, 15.856], [1.046, 7.631, 18.088], [2.423, 4.882, 16.553], [9.602, 4.591, 9.492], [6.763, 6.658, 15.446], [1.734, 1.573, 19.87], [1.593, 1.152, 15.82], [2.483, 6.374, 17.631], [4.469, 10.424, 15.8], [3.187, 7.696, 12.717]]}, "run_times": ["melt and quench of 2 cells with the learned potential PET-MAD, 64 runs (164 atoms): 1,994 to 6,087 s each on 4 vCPUs (AMD EPYC, Intel Xeon).", "r²SCAN relaxation, 128 runs (164 atoms): 133 to 857 s each on 16 vCPUs (AMD EPYC, Intel Xeon).", "HSE06 single point, 4 runs (164 atoms): 592 to 781 s each on 16 vCPUs (AMD EPYC, Intel Xeon)."]}